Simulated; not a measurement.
{"formula": "KNa2YSi6O15", "space_group": "Imma", "property": "point defect", "of": {"defect": "Mg on Y's site"}, "method": {"name": "HSE06 supercell at one k-point, with the atoms held where r²SCAN left them after a search in PBEsol, and corrected for its size", "program": "VASP 6.6.1, with our DFT code for the band gap and the permittivities, and pydefect 0.10.1 for the correction", "known_error": "Only two deep acceptors' levels were checked, which were 0.06 and 0.13 eV deeper than measured; it binds localised holes less deeply than our study in r²SCAN, by up to 2 eV in the widest gaps."}, "notes": ["Charges from +1 to −1 were calculated, in a supercell of 100 atoms whose images lie 10.1 Å apart. There, at one mean-value k-point, away from Γ, VASP relaxed ten defect structures with PBEsol, and then, with r²SCAN, the best at each charge that the defect held. A relaxation stops, often at its first step in the second functional, once it is predicted to gain under 4 meV more in the first or 8 meV in the second, and that gain is counted. One that runs out of steps may have up to 50 meV left. The size correction (after Kumagai and Oba) uses a static permittivity of 5.8 to 7.6 by axis.", "Only the nearest neighbours are listed, so longer bonds may be left out.", "The remaining notes are on the crystal's structure and ground state.", "The gap in r²SCAN is typically 20 to 30% too narrow, by our tests."], "caution": "Some of these results are doubtful; see the notes after them.", "structure": {"cell": {"a": 8.567, "b": 14.973, "c": 10.611}, "sites": [["K", "4e", 0, 0.25, 0.1803], ["Na", "8g", 0.25, 0.508, 0.25], ["Y", "4a", 0, 0, 0], ["Si", "8h", 0, 0.15, 0.7154], ["Si", "16j", 0.1722, 0.1456, 0.4686], ["O", "4e", 0, 0.25, 0.7749], ["O", "8h", 0, 0.0724, 0.8163], ["O", "8h", 0, 0.1202, 0.408], ["O", "8i", 0.2043, 0.25, 0.429], ["O", "16j", 0.1526, 0.1391, 0.6218], ["O", "16j", 0.1906, 0.0862, 0.0847]], "relaxed_in": "r²SCAN", "starting_structure": "a calculated one from the Materials Project"}, "values": {"host_band_gap_eV": 6.71, "stable_charges": [0, -1], "further_charges_may_be_stable": true, "transition_levels": [{"charges": "0/-1", "above_valence_band_eV": 1.21, "below_conduction_band_eV": 5.5}]}, "ground_state": {"method": "r²SCAN", "program": "our DFT code", "energy_above_hull_meV_per_atom": 0, "magnetic_order": "none"}, "notes_on_the_results": {"notes": ["VASP then ran HSE06 on two of the defect's structures and on the perfect cell, with the atoms held. Those are the states that were stable in r²SCAN or might become so, and the hybrid hasn't tested any other charge. The valence-band top is the perfect cell's highest level, moved by r²SCAN's step from its k-point to the true top, and the gap of 6.7 eV is HSE06's by our DFT code.", "As the Fermi level rises through the gap, the defect's charge goes from 0 to −1. (0/−1) lies 1.21 eV above the valence-band top and 5.50 eV below the conduction-band bottom. No positive state was found to be stable in the gap (but no starting structure put a second hole into the first one's distortion).", "Counting from the valence-band top, the study from r²SCAN's energies, in the same gap, has (0/−1) at 2.20 eV. That study's energy at a charge of 0 isn't plain r²SCAN's, whose self-interaction tends to spread a carrier. The trapped hole's energy is taken from its orbital, as calculated in the same structure without that carrier.", "At a charge of −1, it has 6 O at 2.14 to 2.19 Å, where Y had 6 O at 2.23 to 2.27 Å. At a charge of 0, with one unpaired electron and 93% of the atoms' spin on two O, it has 6 O at 2.08 to 2.22 Å, where Y had 6 O at 2.23 to 2.27 Å.", "With self-interaction taken out, the study in r²SCAN traps a hole 2.20 eV from the valence-band top, at a charge of 0. Methods can differ by half an eV or more on such a carrier, even on one structure.", "HSE06 often makes so wide a gap too narrow, by a few tenths of an eV or, in the widest, by over 2 eV, so levels may lie further from one edge or both than is given, and one just inside the true gap may be missed."]}, "run_times": {"this_property": ["Our DFT code, r²SCAN single point (50 atoms, 16 k-points): 23 s on 4 vCPUs (AMD EPYC).", "Our DFT code, HSE06 single point with band energies (50 atoms, 16 k-points, bands at 2 k-points): 3.1 min on 32 vCPUs (AMD EPYC).", "Our DFT code, r²SCAN single point with band energies (50 atoms, 36 k-points, bands at 4 k-points): 26 s on 16 vCPUs (AMD EPYC).", "Our DFT code, r²SCAN DFPT Γ-point phonons, permittivity and Born charges with their ground state (50 atoms, 16 k-points, further k-points of its own for the field's response): 2.2 min on 16 vCPUs (AMD EPYC).", "pydefect, finite-size charge corrections, 18 runs: 2 to 4 s each on 4 vCPUs, summing to 51 s.", "Its runs, timed or not, include those on the perfect crystal, and the semilocal search for the defect's structures."]}}